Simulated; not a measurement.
{"formula": "YPdBi", "space_group": "F-43m", "property": "second-order optical susceptibility", "method": {"name": "r²SCAN perturbation theory to third order, for the electrons at low frequency with the ions held", "program": "The DFT code, with our own scripts for the figures over directions", "known_error": "The error of these figures isn't known, since our tests against measurement counted no such run."}, "notes": ["The response has local fields but no excitons, and keeps r²SCAN's own gap, which is about 0.2 eV on its k-mesh, though a mesh can miss the band edges.", "A direction in square brackets is a lattice vector's.", "If spin–orbit coupling, which this response leaves out, makes the real gap narrower than r²SCAN's is without it, the electrons' response is probably larger, and if it closes or inverts the gap these values don't hold.", "The remaining notes are on the crystal's structure and ground state.", "The ground state's two gaps alone don't show whether spin–orbit coupling has inverted the bands.", "Without spin–orbit coupling, the gap in r²SCAN of a compound of Pb, Bi or Po can be far wider than the real one, as it is in PbTe and Bi₂Te₃.", "With spin–orbit coupling a gap in r²SCAN is usually too narrow, unless the bands are inverted, so it needn't be nearer the real one than the gap without."], "structure": {"cell": {"a": 6.686}, "sites": [["Y", "4a", 0, 0, 0], ["Pd", "4c", 0.25, 0.25, 0.25], ["Bi", "4b", 0.5, 0.5, 0.5]], "relaxed_in": "r²SCAN", "starting_structure": "a calculated one from the Materials Project"}, "values": {"powder_d_pm_per_V": null, "largest_d_with_pump_and_harmonic_polarised_alike_pm_per_V": null}, "ground_state": {"method": "r²SCAN", "program": "dft", "energy_above_hull_meV_per_atom": 0, "magnetic_order": "none"}, "notes_on_the_results": {"notes": ["This run failed a check, so its figures are only in these notes, as calculated, and aren't given as values. In r²SCAN the gap is only 0.18 eV, which is too small for us to rely on a response of third order. In r²SCAN the least direct gap is only 0.18 eV, which is too small for us to rely on a response of third order.", "d = χ⁽²⁾/2 in pm/V, with x, y and z along a, b and c: d₁₄ = −7508, and symmetry gives the rest.", "Kurtz and Perry's root mean square over orientations, as for a powder, is 6346 pm/V. With the pump and its harmonic polarised alike, d reaches 8670 pm/V, along [111].", "The electrons' refractive index at low frequency is 4.783. Miller's ratio, the powder's d over the cube of the mean susceptibility of 21.9, is 0.606 pm/V. The run bounds its own numerical error at 88.8 pm/V in an entry of d."]}, "run_times": {"this_property": ["r²SCAN DFPT Raman tensors and χ⁽²⁾ with their ground state (3 atoms, 5×5×5 k-mesh, 10×10×10 k-mesh for the density and further k-points of its own for the field's response): 1.8 min on 16 vCPUs (Intel Xeon)."]}}